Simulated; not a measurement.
{"formula": "AcMoO4Br", "space_group": "C2/m", "property": "refractive index and optical absorption", "method": {"name": "r²SCAN by independent particles, moved to HSE06's gap, without excitons, local fields, phonons or spin–orbit coupling", "program": "dft", "known_error": "In our tests on 54 crystals with direct gaps over 1.2 eV, it missed the refractive index measured below the gap by 3% on average, while Abbe numbers were about a quarter too high, and absorption near the edge was often only half the measured."}, "notes": ["The onsets share the error of HSE06's gap. In our tests on 25 oxides of early transition metals to which it gave 2 to 4 eV, HSE06 missed the measured gap, mostly an edge of absorption, by 0.4 eV on average, and was usually too wide.", "Coordinates of k are in the reciprocal axes of the conventional cell.", "The remaining notes are on the crystal's structure and ground state.", "The crystal lies 34 meV per atom above another structure of this formula, one built by analogy with a form of LaMoO₄Br, in space group Pc.", "The gap in r²SCAN is typically 20 to 30% too narrow, by our tests."], "values": {"refractive_index_at_long_wavelengths": 1.91, "electronic_permittivity": 3.66, "refractive_index_at_589_nm": 1.96, "refractive_index_at_589_nm_by_polarisation": {"along b": 1.88, "perpendicular to the ab plane": 1.99, "along a": 2.01}, "birefringence_at_long_wavelengths": 0.119, "birefringence_at_589_nm": 0.132, "abbe_number": 27, "onset_of_direct_absorption_at_1_per_μm_eV": 4.1, "onset_above_band_gap_eV": 0.71, "onset_of_direct_absorption_at_10_per_μm_eV": 4.73, "direct_absorption_at_589_nm_per_μm": 0, "efficiency_of_an_ideal_solar_cell_0.5_μm_thick_by_direct_absorption_percent": 0.1}, "structure": {"cell": {"a": 11.031, "b": 7.738, "c": 7.294, "beta": 105.18}, "sites": [["Ac", "4i", 0.2324, 0, 0.1358], ["Mo", "4i", 0.3656, 0, 0.7411], ["O", "4i", 0.2983, 0, 0.4955], ["O", "4i", 0.4708, 0, 0.2136], ["O", "8j", 0.186, 0.3214, 0.1434], ["Br", "4i", 0.022, 0, 0.7528]], "relaxed_in": "r²SCAN", "starting_structure": "a calculated one from the Alexandria database"}, "ground_state": {"method": "r²SCAN", "program": "dft", "energy_above_hull_meV_per_atom": 34, "magnetic_order": "none"}, "notes_on_the_results": {"notes": ["Every transition is moved up by 0.77 eV, which makes the least direct gap 3.63 eV, as in HSE06. The band gap in HSE06 is 3.39 eV, and without phonons nothing is absorbed between the two.", "The transition across r²SCAN's least direct gap, at a point near k = (0, 0.33, 0), is weak: its Kane energy 2|p|²/m is 0.01 eV, as a mean over polarisations. The first transition at that point whose mean Kane energy is 1 eV or more lies 2.20 eV higher.", "Direct absorption that is under 1 per μm, but can still matter in a thick piece, begins at the least direct gap of 3.63 eV.", "The polarisations' onsets lie close together: their spread, from where one reaches 1 per μm to where all do, is 0.06 eV.", "Up to 11 eV, the mean ε₂, smoothed by 0.1 eV, has peaks of 0.86 at 4.8 eV, 5.3 at 6.0 eV and 5.7 at 9.0 eV.", "Spin–orbit coupling, which is left out, narrows the band gap by 0.05 eV, but hardly changes the least direct one."]}, "run_times": {"this_property": ["HSE06 single point with band energies (14 atoms, 30 k-points, bands at 6 k-points): 33 s on 16 vCPUs (AMD EPYC).", "r²SCAN single point with independent-particle optics, 2 runs (14 atoms, 60 k-points): 25 s (1 k-point for the optics, 61 empty bands) and 15 min (91 empty bands, k·p interpolation between the k-points) on 4 vCPUs.", "Together these used 70 vCPU-minutes."]}}